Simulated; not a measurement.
{"formula": "Rb2PdI6", "space_group": "Fm-3m", "property": "electric field gradients and quadrupole couplings", "method": {"name": "r²SCAN+rVV10", "program": "dft", "known_error": "In our tests on 74 crystals, 83 quadrupole couplings of various elements lay typically 10% from the measured ones, and within 25% four times in five, though small ones can be far off."}, "notes": ["The gradients are for atoms at rest. Vzz is the tensor's principal value of largest size. A coupling is the size of eQVzz/h, for the isotope's tabulated quadrupole moment Q (Stone, IAEA, INDC(NDS)-0833, 2021).", "Spin–orbit coupling is left out, which can move the gradients at and beside I. In our tests it moved some heavy elements' by next to nothing, and Bi's in Bi₂Se₃ by over half."], "caution": "The crystal's structure or ground state is in some doubt; see the notes after the results.", "structure": {"cell": {"a": 11.13}, "sites": [["Rb", "8c", 0.25, 0.25, 0.25], ["Pd", "4a", 0, 0, 0], ["I", "24e", 0.2423, 0, 0]], "relaxed_in": "r²SCAN+rVV10", "starting_structure": "a measured one from the Crystallography Open Database"}, "values": {"sites": {"Rb": {"Vzz_1e21_V_per_m2": 0.0}, "Pd": {"Vzz_1e21_V_per_m2": 0.0}, "I": {"Vzz_1e21_V_per_m2": 76.9, "asymmetry": 0.0, "Vzz_axis": "along ⟨100⟩ (towards a neighbouring Pd)", "isotope": "127I", "quadrupole_coupling_size_MHz": 1279, "highest_NQR_line_MHz": 384}}}, "ground_state": {"method": "r²SCAN+rVV10", "program": "dft", "energy_above_hull_meV_per_atom": 0, "magnetic_order": "none"}, "notes_on_the_results": {"notes": ["Among the atoms of I, Vzz lies along 3 different directions.", "By Löwdin's projections, I's p orbital along the axis of Vzz holds 1.45 electrons, and the two across it 1.94 each on average. These counts move charge from anions to cations, so they compare only between sites with like neighbours, and to about 0.03 electron. In our tests such counts followed large changes of a gradient, but not always those of about 10%.", "The remaining notes are on the crystal's structure and ground state.", "The ground state's bands, in r²SCAN+rVV10, touch or overlap only slightly, and that functional can close a real gap.", "Spin–orbit coupling takes the ground state's density of states at the Fermi level from 0.16 to 0.08 per eV per atom."]}, "run_times": {"this_property": ["r²SCAN+rVV10 single point with electric field gradients (9 atoms, 11×11×11 k-mesh): 13 s on 16 vCPUs (AMD EPYC).", "r²SCAN+rVV10 single point with electric field gradients (9 atoms, 8×8×8 k-mesh): 23 s on 4 vCPUs (AMD EPYC).", "r²SCAN+rVV10 single point (9 atoms, 7×7×7 k-mesh): 24 s on 4 vCPUs (AMD EPYC).", "Together these used 6.6 vCPU-minutes."]}}